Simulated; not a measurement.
{"compound": "C16H41N3Si3", "formula": "C16H41N3Si3", "g_per_mol": 359.8, "smiles": "CC(C)N=C(N(C(C)C)[Si](C)(C)C)N([Si](C)(C)C)[Si](C)(C)C", "crystal": "The start is a measured structure (at 296 K, Du et al., 2015, doi:10.1039/C5RA09755J; COD 7221829). As it's used here, it's in P-1 and is made of molecules, with 2 C16H41N3Si3 in a primitive cell.", "method": "Plane-wave PAW DFT in VASP 6.6.1, at 520 eV, without spin–orbit coupling. rev-vdW-DF2 relaxed the crystal, with its cell and in its starting symmetry unless a mode at Γ proved clearly unstable, and the free molecule. r²SCAN-D4, r²SCAN+rVV10 and, in all but the dearest crystals, PBE0-D4 are single points on those structures. The compound is taken to stay this crystal and to evaporate whole: melting, other crystal forms, the loss of a ligand and decomposition weren't calculated, so a value doesn't show that it can be sublimed. Each molecule is in a cube that keeps it over 9 Å from its images, with a dipole correction. The crystal's k-mesh is 2×2×1 for its energies, in a primitive cell of 9.0×9.2×14.5 Å, and repeats over at least 10.5 Å for its relaxation. PBE0's exact exchange is cut off at 7 Å in both phases. No larger or smaller molecule was tried in the vapour. Every method shares rev-vdW-DF2's harmonic vibrations. The crystal has no thermal expansion or disorder, which overstates the entropy of sublimation and the pressure. The gas is ideal, with one conformer and any mirror image. Above its melting point the real pressure is the liquid's, which is lower. The vibrations come from finite differences, of 0.007 Å in the gas and 0.007 Å in the crystal, in a cell of 252 atoms at one k-point, with Phonopy and no dipole–dipole correction. Imaginary modes count as real, and none as under 8 cm⁻¹. By our own approximation, each group that can turn has a weak further spring, so that its entropy tends to a free rotor's and doesn't grow without limit.", "known_errors": ["In a check against measurements, rev-vdW-DF2 met our marks for enthalpies and temperatures, but missed our mark for changes between like compounds. They're mostly halides, carbonyls, cyclopentadienyls and β-diketonates, with no amide or alkoxide. Some vibrations, single points and gases' shapes were redone after its first scores.", "On 69 measured crystals the enthalpy's mean error was 13% in rev-vdW-DF2, 13% in r²SCAN-D4, 19% in r²SCAN+rVV10 and 11% in PBE0-D4, with biases of +8%, +3%, +17% and +3%. Part of that is the measurements', as two of one compound differ by 13% on average, in the 39 that have several. In rev-vdW-DF2 the change between 92 like pairs was off by 14 kJ/mol (81% of its mean size), with the right sign in 40 of the 53 changes of 10 kJ/mol or more.", "On 29, the kelvins at which a measured pressure is reached were off by 8%, 12%, 8% and 12%, in that order of methods, and the pressures by a mean 1.0, 1.6, 1.0 and 1.7 powers of ten. For the 16 metal-organics, hypothetical packings included, log10 of the calculated pressure over the measured one averaged +1.2, +1.9, +0.1 and +2.4, and 9 M(acac)3's entropies of sublimation were 12 to 20% too high, which r²SCAN+rVV10's high enthalpies offset.", "Hypothetical packings were off by 24% in 25 enthalpies and 15% in 6 temperatures, in rev-vdW-DF2. The worst temperature, ZrBr4's, was off by -44%.", "A second DFT program, our DFT code, repeated 44 early crystals' static energies on the same structures. It differed by a mean 1.5% in r²SCAN+rVV10, but was always lower in rev-vdW-DF2: by 4 to 7% for compounds with carbon, and by up to 18% for halides.", "In small crystals, 680 eV (six tested) or finer grids (five) moved the static energies by 0.6% at most. Another 3 Å on the least vacuum and the mesh's least repeat (eleven) moved them by up to 0.3%, or 2% in SbI3. A larger cell for the vibrations moved six crystals' entropies by up to 1.6%, and their lowest optical modes by up to 7%, but in 39 whose first cell had forces of over 0.04 eV/Å it moved the entropy by up to 6%, and in 17 of those a low mode by 10 to 58%. ", "For a random 30 early molecules of over 35 atoms, a longer search of the gas's shapes, from another seed, gained at most 0.6 kJ/mol (0.3% of the static energy). "], "spin": {"net_unpaired_electrons": "0", "about": "No other spin of the crystal's own molecule was calculated."}, "sublimation": [{"change": "C16H41N3Si3, crystal → C16H41N3Si3, gas", "static_energy_kJ_per_mol": {"rev-vdW-DF2": 116.2, "r²SCAN-D4": 99.0, "r²SCAN+rVV10": 114.6, "PBE0-D4": 96.0, "range": "20.2 kJ/mol, 19% of their mean size"}, "enthalpy_at_298_K_kJ_per_mol": {"rev-vdW-DF2": 113.7, "r²SCAN-D4": 96.5, "r²SCAN+rVV10": 112.1, "PBE0-D4": 93.6, "range": "20.1 kJ/mol, 19% of their mean size"}, "entropy_at_298_K_and_1_bar_J_per_mol_K": 220, "zero_point_change_kJ_per_mol": -0.6}], "vapour_pressure_over_the_crystal": {"°C": [25, 100, 150, 200], "log10_Pa": {"r²SCAN-D4": [-0.4, 3.0, 4.5, 5.8], "r²SCAN+rVV10": [-3.1, 0.8, 2.6, 4.1], "PBE0-D4": [0.1, 4.9, 6.1]}, "K_at_which_it_is_133_Pa_(1_Torr)": {"rev-vdW-DF2": 414, "r²SCAN-D4": 351, "r²SCAN+rVV10": 408, "PBE0-D4": 340, "range": "74 K, 20% of their mean size"}}, "parts_of_the_first_static_energy_kJ_per_mol": {"parting_the_rigid_molecules_in_rev-vdW-DF2": 120.7, "their_relaxing_in_the_gas_in_rev-vdW-DF2": -4.6, "the_D4_term_of_r²SCAN-D4": 76.5, "the_D4_term_of_PBE0-D4": 118.0}, "in_rev-vdW-DF2": {"mean_bonds_Å": {"measured": {"Si–N": 1.761, "Si–C": 1.856}, "relaxed_crystal": {"Si–N": 1.782, "Si–C": 1.883}, "gas": {"Si–N": 1.783, "Si–C": 1.883}}, "crystal": {"density_g_per_cm3": 1.068, "short_contacts_between_molecules_Å": {"H···H": 2.2, "C···H": 2.9, "C···C": 3.69}, "lowest_optical_modes_at_Γ_cm-1": "24 26 33 38 42 46 48 53 55 56 60 63", "space_group": "P-1", "hall_symbol": "-P 1", "cell_Å_and_degrees": [9.037, 9.17, 14.486, 100.628, 92.347, 107.517], "fractional_sites": "Si 0.0156 0.3271 0.2065; Si 0.3517 0.8799 0.2067; Si 0.5511 0.7280 0.3167; N 0.1481 0.5934 0.3316; N 0.1888 0.4740 0.1870; N 0.3731 0.7279 0.2604; C 0.2359 0.6016 0.2633; C 0.2234 0.6550 0.5011; C 0.0346 0.7686 0.4319; C 0.3517 0.3299 0.0954; C 0.1975 0.4661 0.0134; C 0.1792 0.7164 0.4158; C 0.2835 0.4657 0.1067; C 0.0589 0.2275 0.3022; C 0.9463 0.1680 0.0957; C 0.8433 0.4010 0.2243; C 0.1378 0.8518 0.1858; C 0.4364 0.8829 0.0904; C 0.4537 0.0748 0.2861; C 0.5261 0.5296 0.3436; C 0.7063 0.7770 0.2346; C 0.6169 0.8754 0.4311; H 0.1287 0.5507 0.5089; H 0.2422 0.7434 0.5670; H 0.3304 0.6220 0.4929; H 0.0072 0.8231 0.3746; H 0.0533 0.8544 0.4990; H 0.9322 0.6677 0.4347; H 0.4150 0.3301 0.1619; H 0.4346 0.3413 0.0413; H 0.2614 0.2154 0.0724; H 0.1050 0.3545 0.9862; H 0.1443 0.5605 0.0218; H 0.2797 0.4843 0.9592; H 0.2772 0.8197 0.4088; H 0.3831 0.5742 0.1241; H 0.9567 0.1267 0.3062; H 0.0881 0.3075 0.3716; H 0.1572 0.1820 0.2868; H 0.8998 0.2089 0.0374; H 0.8475 0.0764 0.1142; H 0.0314 0.1108 0.0689; H 0.8629 0.5116 0.1999; H 0.8241 0.4239 0.2993; H 0.7365 0.3152 0.1838; H 0.0711 0.7297 0.1533; H 0.1184 0.9266 0.1381; H 0.0887 0.8838 0.2519; H 0.5616 0.8950 0.0962; H 0.4236 0.9851 0.0648; H 0.3759 0.7786 0.0356; H 0.4138 0.0828 0.3571; H 0.4286 0.1673 0.2554; H 0.5816 0.1017 0.2934; H 0.4065 0.4721 0.3590; H 0.6061 0.5424 0.4063; H 0.5558 0.4513 0.2855; H 0.6709 0.7012 0.1637; H 0.8140 0.7608 0.2627; H 0.7355 0.8995 0.2264; H 0.6362 0.9962 0.4226; H 0.7284 0.8683 0.4611; H 0.5321 0.8514 0.4832"}, "gas": {"C16H41N3Si3": {"search": "The learned potential OrbMol-v2 relaxed 64 shaken starts, with any groups turned, and no other isomer tried. DFT relaxed the shape that it has in the crystal's start, and the potential's lowest. The second ended lower, by 0.8 kJ/mol.", "dipole_D": 2.2, "symmetry_within_0.3_Å": {"symmetry_number": 1, "is_chiral": true}, "lowest_modes_cm-1": "29 46 49 59 72 87 87 94 96 99 115 117", "structure_Å": "Si -1.622 1.630 1.775; Si 2.286 -0.371 -1.077; Si -0.488 -1.626 -1.772; N 0.124 -0.393 1.598; N -0.850 1.133 0.222; N 0.552 -0.586 -0.782; C -0.024 0.018 0.382; C -0.193 -2.563 2.678; C 1.991 -1.338 2.838; C -2.113 2.108 -1.718; C -0.122 3.328 -0.745; C 0.784 -1.638 1.941; C -0.765 1.958 -1.001; C -2.938 2.943 1.409; C -0.390 2.454 2.934; C -2.605 0.240 2.579; C 3.349 -1.843 -0.575; C 2.873 1.152 -0.149; C 2.561 -0.107 -2.921; C 0.345 -3.294 -2.023; C -2.110 -1.884 -0.866; C -0.841 -0.912 -3.479; H -0.542 -2.088 3.608; H 0.300 -3.513 2.938; H -1.075 -2.788 2.062; H 2.713 -0.677 2.336; H 2.510 -2.267 3.124; H 1.654 -0.831 3.757; H -2.606 1.133 -1.845; H -1.958 2.547 -2.717; H -2.798 2.767 -1.169; H 0.071 3.840 -1.702; H -0.775 3.980 -0.147; H 0.832 3.223 -0.210; H 1.135 -2.167 1.032; H -0.096 1.402 -1.676; H -3.341 3.252 2.389; H -3.783 2.535 0.832; H -2.583 3.854 0.907; H 0.449 1.786 3.169; H -0.892 2.729 3.878; H 0.007 3.381 2.491; H -2.047 -0.220 3.405; H -2.837 -0.554 1.853; H -3.559 0.631 2.969; H 3.404 -1.977 0.515; H 4.377 -1.673 -0.940; H 2.993 -2.786 -1.016; H 2.616 2.074 -0.691; H 3.971 1.121 -0.048; H 2.443 1.219 0.863; H 2.349 -1.008 -3.518; H 3.619 0.151 -3.089; H 1.947 0.717 -3.316; H -0.336 -3.962 -2.577; H 0.584 -3.778 -1.063; H 1.275 -3.220 -2.609; H -1.961 -2.402 0.093; H -2.778 -2.505 -1.485; H -2.625 -0.933 -0.659; H -1.292 0.090 -3.435; H -1.553 -1.573 -4.003; H 0.065 -0.849 -4.098"}}}, "run_times": ["r²SCAN single point on a molecule, to choose its spin, in VASP (63 atoms): 65 s on 16 vCPUs (AMD EPYC).", "rev-vdW-DF2 relaxation of a crystal and its cell in VASP (126 atoms): 1,044 s on 16 vCPUs (AMD EPYC).", "rev-vdW-DF2 force constants of a crystal by finite differences in VASP, 10 runs (252 atoms): 2,078 to 3,986 s each on 32 vCPUs (AMD EPYC, Intel Xeon).", "phonons and free energies from the force constants, in Phonopy (126 atoms): 5 s on 4 vCPUs (AMD EPYC).", "single points on a crystal, up to r²SCAN+rVV10, in VASP (126 atoms): 435 s on 16 vCPUs (AMD EPYC).", "single points on a crystal, up to PBE0, in VASP (126 atoms): 1,778 s on 16 vCPUs (AMD EPYC).", "rev-vdW-DF2 single point on a molecule in its crystal's shape, in VASP (63 atoms): 141 s on 16 vCPUs (Intel Xeon).", "a search of a molecule's shapes, with the learned potential OrbMol-v2 (63 atoms): 342 s on 8 vCPUs (AMD EPYC).", "rev-vdW-DF2 relaxation of a molecule in VASP, 2 runs (63 atoms): 731 to 1,092 s each on 16 vCPUs (AMD EPYC).", "rev-vdW-DF2 force constants of a molecule by finite differences in VASP, 13 runs (63 atoms): 1,352 to 2,155 s each on 16 vCPUs (AMD EPYC, Intel Xeon).", "single points on a molecule, up to r²SCAN+rVV10, in VASP (63 atoms): 465 s on 16 vCPUs (AMD EPYC).", "single points on a molecule, up to PBE0, in VASP (63 atoms): 518 s on 16 vCPUs (Intel Xeon)."]}